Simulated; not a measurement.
{"formula": "C11H10N2O4", "space_group": "P-1", "property": "refractive index and optical absorption", "method": {"name": "r²SCAN+rVV10 by independent particles, moved to HSE06's gap, without excitons, local fields, phonons or spin–orbit coupling", "program": "dft", "known_error": "In our tests on three crystals of molecules or rare-gas atoms the refractive index was 6 to 9% too high, partly because their relaxed cells are denser than the measured ones."}, "notes": ["Local fields, which are strong in a molecule or a molecular ion, would lower the index most along its bonds, and can halve the birefringence, though they hardly changed a carbonate's.", "The onsets rest on HSE06's gap, which is too narrow in such crystals, and leave out excitons, which lower a real edge and so take back much of that error, or reverse it. In our two tests, that gap lay 0.3 and 0.4 eV above the measured edge of absorption.", "Coordinates of k are in the reciprocal axes of the conventional cell.", "The remaining notes are on the crystal's structure and ground state.", "In a crystal of molecules, the gap in r²SCAN+rVV10 was typically 35 to 45% narrower than by G₀W₀ in our tests."], "values": {"refractive_index_at_long_wavelengths": 1.76, "electronic_permittivity": 3.1, "refractive_index_at_589_nm": 1.82, "refractive_index_at_589_nm_by_polarisation": {"at 56° from a": 1.51, "at 38° from b": 1.87, "at 36° from c": 2.04}, "birefringence_at_long_wavelengths": 0.443, "birefringence_at_589_nm": 0.533, "abbe_number": 16, "onset_of_direct_absorption_at_1_per_μm_eV": 3.94, "onset_above_band_gap_eV": 0.03, "onset_of_direct_absorption_at_10_per_μm_eV": 3.95, "direct_absorption_at_589_nm_per_μm": 0, "efficiency_of_an_ideal_solar_cell_0.5_μm_thick_by_direct_absorption_percent": 0.1}, "structure": {"cell": {"a": 5.523, "b": 9.238, "c": 11.451, "alpha": 67.86, "beta": 77.38, "gamma": 74.19}, "sites": [["C", "2i", 0.0281, 0.1963, 0.082], ["C", "2i", 0.1161, 0.6618, 0.91], ["C", "2i", 0.1799, 0.2568, 0.2178], ["C", "2i", 0.2493, 0.3488, 0.3826], ["C", "2i", 0.2958, 0.8748, 0.5826], ["C", "2i", 0.3308, 0.2469, 0.3105], ["C", "2i", 0.3593, 0.2344, 0.8109], ["C", "2i", 0.3962, 0.3389, 0.4705], ["C", "2i", 0.3751, 0.7725, 0.5119], ["C", "2i", 0.4146, 0.7084, 0.1769], ["C", "2i", 0.4406, 0.866, 0.6706], ["H", "2i", 0.0163, 0.1255, 0.0282], ["H", "2i", 0.0868, 0.5233, 0.8033], ["H", "2i", 0.0716, 0.4356, 0.37], ["H", "2i", 0.0515, 0.7301, 0.223], ["H", "2i", 0.1201, 0.9636, 0.5693], ["H", "2i", 0.2772, 0.5845, 0.9558], ["H", "2i", 0.2618, 0.7803, 0.4425], ["H", "2i", 0.3307, 0.4175, 0.5264], ["H", "2i", 0.3548, 0.0473, 0.1693], ["H", "2i", 0.3747, 0.9468, 0.7246], ["O", "2i", 0.1654, 0.3423, 0.7767], ["O", "2i", 0.1981, 0.7754, 0.2287], ["O", "2i", 0.3765, 0.0885, 0.8393], ["O", "2i", 0.4417, 0.6138, 0.1223], ["N", "2i", 0.0191, 0.6269, 0.8258], ["N", "2i", 0.2094, 0.1483, 0.1612]], "relaxed_in": "r²SCAN+rVV10", "starting_structure": "a measured one from the Crystallography Open Database"}, "ground_state": {"method": "r²SCAN+rVV10", "program": "dft", "energy_above_hull_meV_per_atom": 190, "magnetic_order": "none"}, "notes_on_the_results": {"notes": ["Every transition is moved up by 0.71 eV, which makes the least direct gap 3.94 eV, as in HSE06. The band gap in HSE06 is 3.91 eV, and without phonons nothing is absorbed between the two.", "The transition across r²SCAN+rVV10's least direct gap, at the zone-boundary point k = (0, 0.5, 0.5), is allowed: its Kane energy 2|p|²/m is 1.75 eV, as a mean over polarisations.", "Some polarisation reaches 1 per μm at 3.94 eV, and at 4.87 eV all of them do, a spread of 0.93 eV. The first polarisation lies at 38° from c and the last at 54° from a, 89° apart.", "Up to 11 eV, the mean ε₂, smoothed by 0.1 eV, has peaks of 3.5 at 4.2 eV, 1.8 at 5.2 eV, 3.1 at 6.3 eV and 2.0 at 9.4 eV.", "The remaining notes are on the crystal's structure and ground state.", "Its volume ends 7% smaller than in the measured structure from which it began. The calculation leaves out thermal and zero-point expansion."]}, "run_times": {"this_property": ["HSE06 single point with band energies (54 atoms, 12 k-points, bands at 4 k-points): 19 s on 16 vCPUs (AMD EPYC).", "r²SCAN+rVV10 single point with independent-particle optics (54 atoms, 36 k-points, 18-point k-mesh for the optics, 216 bands, k·p interpolation between the k-points): 29 s on 16 vCPUs (AMD EPYC).", "r²SCAN+rVV10 single point with independent-particle optics (54 atoms, 36 k-points, 1 k-point for the optics, 75 empty bands): 30 s on 16 vCPUs (Intel Xeon).", "Together these used 21 vCPU-minutes."]}}